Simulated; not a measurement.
{"formula": "Ba3P2Se8", "space_group": "P2_1/c", "property": "Bader charges", "method": {"name": "r²SCAN+rVV10, with Bader's analysis of the density", "program": "our DFT code", "known_error": "In our tests on over 100 crystals, our DFT code's and VASP's mean charges of an element differed by 0.01 e in the median, and by about 0.3 e at most, in perchlorates, where our DFT code's match a calculation with all the electrons."}, "notes": ["Sites are numbered by element in the order of the structure's list, and are given only where an element's atoms differ by 0.05 e or more.", "A Bader charge is not an oxidation state: in a salt it's usually smaller, and in an alloy it also counts how the atoms share the space.", "Our own script averages the atoms' charges, and gives any maximum of the density on a bond between two like atoms of a non-metal or metalloid to those atoms.", "The remaining notes are on the crystal's structure and ground state.", "The gap in r²SCAN+rVV10 is typically 20 to 30% too narrow, by our tests."], "caution": "The crystal's structure or ground state is in some doubt; see the notes after the results.", "structure": {"cell": {"a": 18.019, "b": 6.888, "c": 12.241, "beta": 89.69}, "sites": [["Ba", "4e", 0.0783, 0.0083, 0.1478], ["Ba", "4e", 0.2545, 0.0682, 0.4719], ["Ba", "4e", 0.4231, 0.516, 0.3271], ["P", "4e", 0.1389, 0.5459, 0.3326], ["P", "4e", 0.3619, 0.0206, 0.1673], ["Se", "4e", 0.0695, 0.716, 0.8975], ["Se", "4e", 0.0908, 0.2309, 0.8927], ["Se", "4e", 0.1248, 0.5472, 0.1537], ["Se", "4e", 0.2486, 0.5856, 0.409], ["Se", "4e", 0.2513, 0.1429, 0.2005], ["Se", "4e", 0.3781, 0.7345, 0.0913], ["Se", "4e", 0.4199, 0.0098, 0.326], ["Se", "4e", 0.421, 0.2345, 0.0646]], "relaxed_in": "r²SCAN+rVV10", "starting_structure": "a calculated one from the Materials Project"}, "values": {"mean_charges_e": {"Ba": 1.49, "P": 0.52, "Se": -0.69}, "charges_of_unlike_sites_e": {"Se1": -0.68, "Se2": -0.72, "Se3": -0.67, "Se4": -0.7, "Se5": -0.7, "Se6": -0.65, "Se7": -0.72, "Se8": -0.7}, "mean_basin_volumes_Å3": {"Ba": 27.7, "P": 14.6, "Se": 33.4}}, "ground_state": {"method": "r²SCAN+rVV10", "program": "our DFT code", "energy_above_hull_meV_per_atom": 7, "magnetic_order": "none"}, "notes_on_the_results": {"notes": ["The remaining notes are on the crystal's structure and ground state.", "Learned potentials relaxed some other structures of this formula and put them higher, and DFT didn't calculate them, so one may still be lower."]}, "run_times": {"this_property": ["Our DFT code, r²SCAN+rVV10 single point with Bader charges (52 atoms, 30 k-points): 94 s on 16 vCPUs (AMD EPYC)."]}}